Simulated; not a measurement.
{"film": "amorphous InGaZnO₄ (cooled at 270 K/ps)", "defect": "one H in an oxygen vacancy", "series": "Single H atoms in oxygen vacancies in amorphous InGaZnO₄ (cooled at 270 K/ps), from site to site", "method": "Plane-wave PAW DFT in our DFT code, at the one k-point (¼, ¼, ¼) and at the film's own fixed lattice. r²SCAN found the structures, with the middle of a smooth cutoff at 330 eV in the searches and then at 540 eV. HSE06, DD-PBE0 and HISS are single points at those structures, at 510 eV. DD-PBE0 has 1/ε∞ = 0.279 of exact exchange, by the film's calculated ε∞, and HISS is a double range-separated hybrid. An even number of electrons was relaxed without spin, and then tested for a lower magnetic state in r²SCAN, but in the hybrids only at saddles with a narrow gap. \"HSE06, relaxed\" is no single point, but has each structure converged again in HSE06. At each charge DFT relaxed starting structures about the site, and for a full shell that stayed there a learned potential proposed more. The lowest form at the site was taken, which needn't be the lowest in the cell. Where hops were searched, it then settled, step by step, into any lower minimum that it reaches with its electrons kept, either over less than 0.2 eV or, if that minimum is no hop away, by a way no higher than its lowest hop. Values are for the settled form unless they say otherwise. Only forms with the H on metal were searched, and a hydroxyl beside trapped electrons may lie lower. Further electrons count as the defect's if a metal within 4.2 Å of the H has a good share of them, so their trap may be a new bond beside it. Some starts at −1 moved metals or an O by 1 to 3 Å to make room for one, and how fast such a form arises is unknown. The learned potential followed up only the first round of those starts, and only where that gave a new or lower form. A formation energy has the Fermi level at the conduction edge, counts O from ½O₂ and H from ½H₂ at rest, and has Kumagai and Oba's correction for a charge's images. A level (q/q′) is the Fermi level at which those charges tie. Levels are counted from the same method's conduction edge in the perfect cell, with its atoms at rest, so a negative one is in the gap and a positive one in the band. That edge is at Γ, from a 2×2×2 mesh. Electrons that spread over more than a quarter of the atoms are the band's, and give no value. Atoms' shares and charges, lengths and harmonic wavenumbers are r²SCAN's. A free energy adds the ideal gas and three modes for each atom that comes or goes, and no other change in the film's vibrations or edges. To see whether the glass itself had relaxed, each full shell's form was undone, with any missing O put back in the best of up to 25 holes. A form one hop away wasn't, and may include such a gain. It's the end of one of the lowest few hops, and others may end lower. In, Ga and Zn count as bonded to O within 2.65, 2.35 and 2.5 Å, and to H within 2.45, 2.2 and 2.25. A bond to O is broken or made if it passes that by 0.15 Å on both sides. Coordinates are in Å from the O, the vacant site, the H or the middle of two H.", "film's_making": "The film is modelled by 8 cubic, periodic and stoichiometric cells of 168 atoms, with no surface and no hydrogen of their own. A learned potential cooled each from a melt, at 270 K/ps from 1,900 to 700 K, at no pressure. r²SCAN relaxed the cells to zero pressure, though a cube keeps a shear stress of about 1 GPa, and aged them: it put a vacancy (neutral, and +2) or a proton at each O, or a hydride beside each metal atom, relaxed, undid that and relaxed again, and kept any form that was over 0.04 eV lower with no O–O or metal–metal bond. A wider search can still find lower ones. A sputtered or ALD film isn't made so, and its structure may differ.", "known_errors": "At 34 sites r²SCAN's search was repeated with twice the effort and another seed. Of their 60 forms, 49 kept their energy within 0.05 eV. Seven came out lower, by up to 0.4 eV (about 30% of r²SCAN's gap), and four higher, by up to 0.75. Forms in five compositions were relaxed again in cells eight times as large, in r²SCAN at the lower cutoff and with no new search. Some bare vacancies then gave their electrons to the band, and fell by 0.4 to 1.5 eV (30% of r²SCAN's gap or more), so the small cell can hold forms that a film wouldn't. They were all three neutral ones whose filled level lay within 0.3 eV of the conduction edge, three of 13 from there to 0.7, and seven of nine at +1 within 0.6, but none of 13 deeper forms. With electrons kept at the defect, 39 levels moved by 0.05 eV (root mean square; 4% of that gap), and 81 formation energies by 0.06, but 20 others, in which more than five atoms move over 0.5 Å, by 0.18 (15%). At the same structures, 16 r²SCAN levels differed in VASP by 0.04 eV, and 40 formation energies by 0.07 (root mean squares; 3 and 5% of the gap). From each method's conduction edge, 29 levels lay on average 0.57 eV higher in r²SCAN than in the RPA with G₀W₀'s edge, and 0.40 higher in HSE06 (19 and 14% of G₀W₀'s gap). DD-PBE0's and HISS's differed from the RPA's by 2 and 5% of it (root mean squares), though their gaps are 17% wider. Those tests were made before starts that rearrange the film were added at −1. With about twice the starts, that form's energy then stayed within 0.05 eV at 11 of 16 sites, fell at two, by up to 0.7 eV (about half of r²SCAN's gap), and rose at three, by up to 0.5. In cells eight times as large, 20 forms with two electrons trapped beside one H were relaxed again too. Five of the nine whose filled level lay over r²SCAN's conduction edge or within 0.3 eV of it gave them to the band, but none of 11 deeper ones. With their electrons kept, their levels moved by 0.05 eV (root mean square; 3% of r²SCAN's gap). ", "lab_check": "We found no measured thermodynamic level or formation energy of this defect in an amorphous film, so those and their trends with composition are unchecked. In crystalline ZnO, r²SCAN makes H on an O site a shallow donor, as is observed. Five of hydrogen's harmonic wavenumbers in crystalline ZnO and In₂O₃ were 5.3% from measured ones in r²SCAN (root mean square, with the stretches' anharmonicity taken out), which just misses our bar of 5%. This defect's two were 8% low and 5% high. HSE06's gap of amorphous InGaZnO₄ is 21% under measured ones, and DD-PBE0's and HISS's are 8 to 9% over.", "cell": {"atoms": "In24 Ga24 Zn24 O96", "side_Å": 12.96, "film's_density_g/cm³": 5.75}, "site": "cell 8, site 125 (InZn3), an O that was chosen at random, apart from its cell's others", "that_O_in_the_perfect_film": {"its_metals_(and_how_many_O_each_has)": "Zn at 1.89 Å (4 O), Zn at 1.95 Å (4 O), Zn at 2.10 Å (5 O), In at 2.17 Å (6 O)", "Bader_charge_e": -1.29, "electron's_potential_energy_over_the_mean_at_O_eV": -0.12, "atoms_within_3.5_Å_xyz": "O 0.00 0.00 0.00; Zn -0.04 1.39 1.28; Zn -1.80 -0.64 -0.38; Zn 1.46 0.96 -1.17; In 0.92 -1.91 -0.44; O 2.55 -0.70 -0.81; O -1.10 -2.40 -1.03; O -0.29 2.24 -1.80; O -1.41 0.66 2.70; O 1.72 2.74 -0.37; O -2.97 0.69 -1.33; O 1.56 -2.58 1.40; O -3.07 -1.34 0.88; O -0.50 3.24 1.15"}, "cell's_gap_eV": {"r²SCAN": 1.33, "HSE06": 2.42, "DD-PBE0": 3.39, "HISS": 3.34, "HSE06, relaxed": 2.45}, "calculated_static_permittivity_in_the_correction": 12.3, "charges": [{"charge": "+1", "starting_structures": "27", "hydrogen_is": "H on metal", "hydrogen": [{"nearest_O_Å": 2.789, "its_metals": "Zn at 1.66 Å (3 O), Zn at 1.76 Å (3 O)", "Bader_charge_e": -0.45}], "from_the_chosen_site_Å": 0.36, "film's_change": {"furthest_move": "In by 0.27 Å"}, "atoms_within_3.5_Å_xyz": "H 0.00 0.00 0.00; Zn 0.06 1.28 1.05; Zn -1.54 -0.68 -0.52; Zn 1.91 1.01 -1.44; In 1.26 -2.18 -0.82; O -0.82 -2.35 -1.25; O 0.06 2.01 -1.95; O -1.18 0.56 2.51; O 2.70 -0.71 -1.00; O -2.67 0.61 -1.52; O -2.82 -1.43 0.69; O -0.21 3.15 0.88; O 1.73 -2.62 1.14; Ga -2.29 -0.97 2.36; O 1.36 1.62 2.70; O 2.05 2.74 -0.64", "H's_wavenumbers_cm⁻¹": [1439, 930, 601], "formation_energy_eV": {"r²SCAN": 3.4, "HSE06": 3.45, "DD-PBE0": 3.89, "HISS": 4.04, "HSE06, relaxed": 3.48}, "of_which_the_images'_correction_in_r²SCAN_eV": 0.13, "a_lower_form_one_hop_away": {"hop": "from H on metal to a hydroxyl", "barrier_in_r²SCAN_eV": 1.43, "formation_energy_eV": {"r²SCAN": 2.65, "HSE06": 2.35, "DD-PBE0": 2.73, "HISS": 2.65, "HSE06, relaxed": 2.4}}, "to_add_for_a_free_energy_eV": {"for its O, against 0.2 bar of O₂": {"100 °C": -0.39}, "for its H, against 0.05 bar of H₂": {"100 °C": 0.3, "250 °C": 0.42}, "note": "Those two gases can't be in equilibrium together. In H₂, water sets a far lower potential for O, which wasn't calculated."}}, {"charge": "0", "starting_structures": "9, of which 2 trapped their charge elsewhere in the film and 2 gave electrons to the conduction band", "hydrogen_is": "H on metal", "hydrogen": [{"nearest_O_Å": 2.777, "its_metals": "Zn at 1.66 Å (3 O), Zn at 1.69 Å (3 O)", "Bader_charge_e": -0.43}], "trapped_electrons": {"of_the_highest_filled_level": "In with 3 O has 33% (and gains 0.57 e)"}, "from_the_chosen_site_Å": 0.51, "film's_change": {"furthest_move": "In by 2.33 Å", "move_over_0.5_Å": "1 In, 1 Zn and 2 O", "bonds_broken": "4 In–O and 1 Zn–O", "bonds_made": "1 In–O and 1 Zn–O"}, "trapped_electrons'_Kohn–Sham_level_eV": {"r²SCAN": -0.96, "HSE06": -1.6, "DD-PBE0": -2.5, "HISS": -2.22}, "formation_energy_eV": {"r²SCAN": 4.33, "HSE06": 4.12, "DD-PBE0": 4.13, "HISS": 4.2}}, {"charge": "−1", "starting_structures": "67, of which 34 gave electrons to the conduction band, 3 trapped their charge elsewhere in the film and 4 went to another place or bonding", "hydrogen_is": "H on metal", "hydrogen": [{"nearest_O_Å": 2.659, "its_metals": "Zn at 1.66 Å (3 O), Zn at 1.66 Å (3 O)", "Bader_charge_e": -0.44}], "trapped_electrons": {"in_a_bond_whose_level_is_mixed_with_r²SCAN's_highest_valence_state,_or_lies_under_it": "In with 3 O (and gains 0.76 e), Zn with 3 O (and gains 0.28 e)", "closest_of_those_metals": "In–Zn at 2.66 Å, against 3.80 in the perfect film"}, "from_the_chosen_site_Å": 0.32, "film's_change": {"furthest_move": "O by 3.10 Å", "move_over_0.5_Å": "3 O and 1 In", "bonds_broken": "4 In–O and 2 Zn–O", "bonds_made": "2 In–O and 2 Zn–O"}, "atoms_within_3.5_Å_xyz": "H 0.00 0.00 0.00; Zn 0.13 1.17 1.17; Zn -1.39 -0.80 -0.43; Zn 1.81 0.90 -1.22; O 0.05 2.00 -1.75; O 1.71 0.41 2.13; O -1.01 -2.40 -1.32; O 2.73 -0.77 -0.73; O -1.07 0.62 2.73; O -2.67 0.61 -1.33; O -2.68 -1.39 0.90; In 2.66 -1.26 1.29; O -0.06 3.06 1.16; O 2.08 2.66 -0.47; Ga -2.16 -0.90 2.56", "H's_wavenumbers_cm⁻¹": [1631, 964, 583], "trapped_electrons'_Kohn–Sham_level_eV": {"HSE06": -2.16, "DD-PBE0": -3.08, "HISS": -2.87, "HSE06, relaxed": -2.16}, "formation_energy_eV": {"r²SCAN": 3.68, "HSE06": 3.32, "DD-PBE0": 2.94, "HISS": 3.19, "HSE06, relaxed": 3.28}, "of_which_the_images'_correction_in_r²SCAN_eV": 0.05, "to_add_for_a_free_energy_eV": {"for its O, against 0.2 bar of O₂": {"100 °C": -0.39}, "for its H, against 0.05 bar of H₂": {"100 °C": 0.31}, "note": "Those two gases can't be in equilibrium together. In H₂, water sets a far lower potential for O, which wasn't calculated."}}], "level_(+1/−1)_from_the_conduction_edge_eV": {"r²SCAN": 0.14, "HSE06": -0.06, "DD-PBE0": -0.47, "HISS": -0.42, "HSE06, relaxed": -0.1}, "that_level_with_the_lower_forms_one_hop_away_eV": {"r²SCAN": 0.52, "HSE06": 0.49, "DD-PBE0": 0.11, "HISS": 0.27, "HSE06, relaxed": 0.44}, "stable_charge_at_the_conduction_edge,_before_any_hop": {"r²SCAN": "+1", "HSE06": "−1", "DD-PBE0": "−1", "HISS": "−1", "HSE06, relaxed": "−1"}, "those_methods_agree_on_it": false, "formation_energy_of_this_site's_vacancy_with_no_H,_before_any_settling_elsewhere,_by_charge_eV": {"+2": {"r²SCAN": 3.71, "HSE06": 3.86, "DD-PBE0": 4.68, "HISS": 4.68, "HSE06, relaxed": 3.95}, "0": {"r²SCAN": 3.5, "HSE06": 3.25, "DD-PBE0": 3.3, "HISS": 3.59, "HSE06, relaxed": 3.24}}, "energy_of_filling_it_from_H₂,_for_each_H,_with_electrons_at_the_conduction_edge_eV": {"from charge 0 to +1": {"r²SCAN": -0.1, "HSE06": 0.2, "DD-PBE0": 0.58, "HISS": 0.45, "HSE06, relaxed": 0.24}, "from charge +2 to +1": {"r²SCAN": -0.31, "HSE06": -0.41, "DD-PBE0": -0.8, "HISS": -0.64, "HSE06, relaxed": -0.47}}, "notes": ["At charge 0, relaxing in HSE06 led to another structure, with a move of 1.0 Å, so that has no value.", "At charge −1, the film doesn't go back once the defect is undone, but in r²SCAN stays 0.30 eV over where it began.", "In HSE06, DD-PBE0, HISS and relaxed HSE06, the other charge is the stable one after that hop."], "note_on_the_runs": "A run of rough relaxations has up to four, with the time of all and the steps of the longest.", "run_times": ["rough r²SCAN relaxations of a search, in our DFT code, 14 runs (168 atoms): 49 to 342 s each on 8 vCPUs (AMD EPYC).", "relaxations with a learned potential, and not DFT, 2 runs (168 atoms): 8 s each on one shared H100.", "rough r²SCAN relaxations of a search, in our DFT code, 30 runs (168 atoms): 153 to 4,311 s each on 4 vCPUs (AMD EPYC, Intel Xeon).", "r²SCAN relaxation and single point, in our DFT code, 5 runs (168 atoms): 245 to 959 s each on 8 vCPUs (AMD EPYC, Intel Xeon).", "single points in HSE06, DD-PBE0, HISS, with the search for lower states, in our DFT code, 2 runs (168 atoms): 38 to 39 s each on one H200.", "HSE06 relaxation and single point, in our DFT code, 2 runs (168 atoms): 20 to 28 s each on one H200.", "r²SCAN force constants by finite differences, in our DFT code, 3 runs (168 atoms): 270 to 562 s each on 8 vCPUs (AMD EPYC, Intel Xeon).", "single points in HSE06, DD-PBE0, HISS, with the search for lower states, in our DFT code, 2 runs (168 atoms): 61 to 160 s each on one H100.", "HSE06 relaxation and single point, in our DFT code, 2 runs (168 atoms): 26 to 84 s each on one H100.", "the molecule O₂ in each method, in our DFT code (2 atoms): 69 s on one H200.", "the molecule H₂ in each method, in our DFT code (2 atoms): 52 s on one H200.", "single points in r²SCAN, HSE06, DD-PBE0, HISS, with the search for lower states, in our DFT code (168 atoms): 117 s on one H200.", "single points in HSE06, with the search for lower states, in our DFT code (168 atoms): 37 s on one H200."]}